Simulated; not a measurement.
{"formula": "La6NiGe2S14", "space_group": "P3", "property": "band gap", "method": {"name": "HSE06, without phonons or spin–orbit coupling", "program": "dft", "known_error": "In our tests on 44 magnetic insulators of 3d metals, HSE06 missed the measured gap, mostly an edge of absorption, by 0.7 eV on average, and was usually too wide."}, "notes": ["The least direct gap is taken within one spin.", "HSE06 can open a false gap in a magnetic chalcogenide, pnictide or intermetallic compound of V, Cr, Fe, Co or Ni that is really a metal, or make a real gap far too wide: in one of our tests three times the measured one.", "Excitations within a partly filled d shell can absorb light far below this gap.", "The remaining notes are on the crystal's structure and ground state.", "r²SCAN can choose the wrong magnetic order, or give one to a crystal that really has none."], "caution": "The crystal's structure or ground state is in some doubt; see the notes after the results.", "structure": {"cell": {"a": 10.337, "c": 5.851}, "sites": [["La", "3d", 0.1253, 0.3553, 0], ["La", "3d", 0.3545, 0.2277, 0.5008], ["Ni", "1a", 0, 0, 0.2329], ["Ge", "1b", "1/3", "2/3", 0.5802], ["Ge", "1c", "2/3", "1/3", 0.0862], ["S", "1b", "1/3", "2/3", 0.2082], ["S", "1c", "2/3", "1/3", 0.7137], ["S", "3d", 0.0857, 0.2374, 0.4669], ["S", "3d", 0.1074, 0.5869, 0.7278], ["S", "3d", 0.2378, 0.155, 0.0029], ["S", "3d", 0.5226, 0.1071, 0.2328]], "relaxed_in": "r²SCAN", "starting_structure": "a guess, made by putting other elements into another crystal's structure, and relaxing or resizing it with learned potentials"}, "values": {"band_gap_eV": 2.78, "gap_type": "indirect", "valence_top_at": "Γ", "conduction_bottom_at": "M", "least_direct_gap_eV": 2.9, "least_direct_gap_at": "M"}, "ground_state": {"method": "r²SCAN", "program": "dft", "energy_above_hull_meV_per_atom": 0, "band_gap_eV": 1.67, "magnetic_order": "ferromagnetic", "kind_of_order_is_decided_in_this_method": false}, "notes_on_the_results": {"notes": ["Both edges belong to the minority spin.", "The remaining notes are on the crystal's structure and ground state.", "The magnetic order is undecided, since the lowest states are too close to rank with confidence.", "The gap depends on the order: in r²SCAN and on the same k-points, another state, with opposed spins and no net moment, has a gap that is 0.11 eV wider."]}, "run_times": {"this_property": ["HSE06 single point (23 atoms, 16 k-points, spin-polarised): 57 s on 16 vCPUs (AMD EPYC)."]}}